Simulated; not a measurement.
{"series": "Loss of X from Si(OtBu)X3 as a radical, in the gas", "what_changes": "the ligand X", "about": "These values are gathered from the members' own records, and the series may have further members that aren't given here. A pair of members is compared in the methods that have both. The methods disagree on it if two put it in opposite orders, each by more than any stated margin, and it's otherwise too close to tell if one is within that margin. Signs are counted likewise. A percentage is null where the mean size is within the margin. Agreement between methods doesn't show that they're right.", "quantities": [{"quantity": "the reaction's enthalpy at 298 K, in kJ/mol", "methods_and_checks": ["Single points, in Gaussian bases, on PBE0-D3(BJ) structures, with shared vibrational and spin–orbit terms. CCSD(T) is in a triple-zeta basis, with MP2's correction to quadruple zeta. A member may never have been made. The check that follows covers only the members that are marked as within it. On 36 measured main-group bond enthalpies (nearly all to H, halogens or alkyls, and none of them to Ga or In), ωB97M-V is off by a mean of 10 kJ/mol (3.1%), and passes the marks that were set beforehand."], "members": [{"member": "SiH3(OtBu) (X = H)", "note": "It's within the check.", "ωB97M-V": 388.6, "PBE0-D3(BJ)": 364.5, "r²SCAN-D4": 366.0, "ωB97M(2)": 387.5, "CCSD(T)": 386.9}, {"member": "SiMe3(OtBu) (X = Me)", "note": "It's within the check.", "ωB97M-V": 397.7, "PBE0-D3(BJ)": 372.8, "r²SCAN-D4": 356.5, "ωB97M(2)": 393.8, "CCSD(T)": 386.3}, {"member": "SiF3(OtBu) (X = F)", "note": "It's within the check.", "ωB97M-V": 686.8, "PBE0-D3(BJ)": 657.0, "r²SCAN-D4": 667.4, "ωB97M(2)": 680.0, "CCSD(T)": 689.5}, {"member": "SiCl3(OtBu) (X = Cl)", "note": "It's within the check.", "ωB97M-V": 476.3, "PBE0-D3(BJ)": 455.8, "r²SCAN-D4": 454.2, "ωB97M(2)": 470.4, "CCSD(T)": 465.0}, {"member": "Si(NMe2)3(OtBu) (X = NMe2, dimethylamido)", "ωB97M-V": 426.5, "PBE0-D3(BJ)": 393.2, "r²SCAN-D4": 375.5, "ωB97M(2)": 422.8, "CCSD(T)": 420.4}, {"member": "Si(OMe)3(OtBu) (X = OMe, methoxo)", "ωB97M-V": 522.4, "PBE0-D3(BJ)": 487.7, "r²SCAN-D4": 481.7, "ωB97M(2)": 521.0, "CCSD(T)": 526.6}], "agreement": {"margin": 4.0, "all methods": {"on_each_member's_sign": {"agree": 6, "disagree": 0}, "on_each_pair's_order": {"agree": 14, "disagree": 1}}, "PBE0-D3(BJ) against ωB97M-V": {"on_each_member's_sign": {"agree": 6, "disagree": 0}, "on_each_pair's_order": {"agree": 15, "disagree": 0}, "mean_difference": -27.9, "mean_absolute_difference_as_percent_of_the_mean_size": 5.8, "mean_absolute_difference_in_changes_between_members_as_percent_of_their_mean_size": 5.4}, "r²SCAN-D4 against ωB97M-V": {"on_each_member's_sign": {"agree": 6, "disagree": 0}, "on_each_pair's_order": {"agree": 14, "disagree": 1}, "mean_difference": -32.8, "mean_absolute_difference_as_percent_of_the_mean_size": 6.8, "mean_absolute_difference_in_changes_between_members_as_percent_of_their_mean_size": 12.2}, "ωB97M(2) against ωB97M-V": {"on_each_member's_sign": {"agree": 6, "disagree": 0}, "on_each_pair's_order": {"agree": 15, "disagree": 0}, "mean_difference": -3.8, "mean_absolute_difference_as_percent_of_the_mean_size": 0.8, "mean_absolute_difference_in_changes_between_members_as_percent_of_their_mean_size": 2.2}, "CCSD(T) against ωB97M-V": {"on_each_member's_sign": {"agree": 6, "disagree": 0}, "on_each_pair's_order": {"agree": 14, "disagree": 0, "too_close_to_tell": 1}, "mean_difference": -3.93, "mean_absolute_difference_as_percent_of_the_mean_size": 1.3, "mean_absolute_difference_in_changes_between_members_as_percent_of_their_mean_size": 6.5}}}, {"quantity": "the length of the bond that breaks, in Å", "methods_and_checks": ["Relaxed in PBE0-D3(BJ), in the DFT code. On 33 measured gas-phase bond lengths, PBE0-D3(BJ) is off by a mean of 0.009 Å (0.5%), and passes the marks that were set beforehand."], "members": [{"member": "SiH3(OtBu) (X = H)", "PBE0-D3(BJ)": 1.49}, {"member": "SiMe3(OtBu) (X = Me)", "PBE0-D3(BJ)": 1.873}, {"member": "SiF3(OtBu) (X = F)", "PBE0-D3(BJ)": 1.577}, {"member": "SiCl3(OtBu) (X = Cl)", "PBE0-D3(BJ)": 2.039}, {"member": "Si(NMe2)3(OtBu) (X = NMe2, dimethylamido)", "PBE0-D3(BJ)": 1.719}, {"member": "Si(OMe)3(OtBu) (X = OMe, methoxo)", "PBE0-D3(BJ)": 1.628}]}]}